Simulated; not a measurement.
{"formula": "Zn4(P2S6)3", "space_group": "C2/m", "property": "point defect", "of": {"defect": "P vacancy", "site": ["P", "4i", 0.0241, 0, 0.8495]}, "method": {"name": "HSE06 supercell at one k-point, with the atoms held where r²SCAN+rVV10 left them after a search in PBEsol, and corrected for its size", "program": "VASP 6.6.1, with our DFT code for the band gap and the permittivities, and pydefect 0.10.1 for the correction", "known_error": "This sort of defect wasn't checked systematically, but donors' levels deeper than 0.1 eV were 0.3 eV from measured ones on average, and anion vacancies' 0.5 eV."}, "notes": ["Charges from +3 to −1 were calculated, in a supercell of 56 atoms whose images lie 10.6 Å apart. There, at one mean-value k-point, away from Γ, VASP relaxed 17 defect structures with PBEsol, and then, with r²SCAN+rVV10, the best at each charge that the defect held. A relaxation stops, often at its first step in the second functional, once it is predicted to gain under 4 meV more in the first or 8 meV in the second, and that gain is counted. One that runs out of steps may have up to 50 meV left. The size correction (after Kumagai and Oba) uses a static permittivity of 4.8 to 7.5 by axis. Of three sites it is on the one that is lowest at a charge of +1, by 1.04 and 2.02 eV in PBEsol. Its other charges were started only there, and on another site its levels may differ.", "The remaining notes are on the crystal's structure and ground state.", "The gap in r²SCAN+rVV10 is typically 20 to 30% too narrow, by our tests."], "caution": "Some of these results are doubtful; see the notes after them.", "structure": {"cell": {"a": 18.169, "b": 10.608, "c": 6.531, "beta": 95.74}, "sites": [["Zn", "8j", 0.1255, 0.1738, 0.1751], ["P", "4i", 0.0241, 0, 0.8495], ["P", "4i", 0.2805, 0, 0.1228], ["P", "4i", 0.3751, 0, 0.7923], ["S", "4i", 0.0733, 0, 0.3441], ["S", "4i", 0.2583, 0, 0.7954], ["S", "4i", 0.3966, 0, 0.119], ["S", "8j", 0.0804, 0.1621, 0.829], ["S", "8j", 0.0842, 0.3498, 0.3419], ["S", "8j", 0.2474, 0.3383, 0.7469]], "relaxed_in": "r²SCAN+rVV10", "starting_structure": "a measured one from the Crystallography Open Database"}, "values": {"host_band_gap_eV": 2.77, "stable_charges": [1, 0, -1], "transition_levels": [{"charges": "+1/0", "above_valence_band_eV": 1.49, "below_conduction_band_eV": 1.27}, {"charges": "0/-1", "above_valence_band_eV": 1.76, "below_conduction_band_eV": 1.01}]}, "ground_state": {"method": "r²SCAN+rVV10", "program": "our DFT code", "energy_above_hull_meV_per_atom": 0, "magnetic_order": "none"}, "notes_on_the_results": {"notes": ["VASP then ran HSE06 on three of the defect's structures and on the perfect cell, with the atoms held. Those are the states that were stable in r²SCAN or might become so, and the hybrid hasn't tested any other charge. The valence-band top is the perfect cell's highest level, moved by r²SCAN's step from its k-point to the true top, and the gap of 2.8 eV is HSE06's by our DFT code.", "As the Fermi level rises through the gap, the defect's charge goes from +1 to 0, then −1. (+1/0) lies 1.49 eV above the valence-band top and 1.27 eV below the conduction-band bottom. (0/−1) lies 1.76 eV above the valence-band top and 1.01 eV below the conduction-band bottom.", "Counting from the valence-band top, the study from r²SCAN+rVV10's energies, in the same gap, has (+1/0) at 1.40 eV; (0/−1) at 1.69 eV.", "At a charge of +1, one S atom nearby moves 1.8 Å, into the empty site, and then has 2 S at 2.01 to 2.07 Å and 1 P at 2.28 Å. At a charge of 0, with one unpaired electron and 89% of the atoms' spin on two S, one S atom nearby moves 1.2 Å, and then has 1 S at 2.00 Å and 1 Zn at 2.35 Å, while 2 other S atoms move 0.8 to 1.1 Å, and 4 atoms have between them formed 1 S–S bond of 2.00 Å and 1 P–S bond of 2.09 Å. At a charge of −1, one S atom nearby moves 1.5 Å, and then has 1 S at 2.07 Å and 1 Zn at 2.32 Å, while one other S atom moves 1.0 Å, and 4 atoms have between them formed 1 S–S bond of 2.07 Å and 1 P–S bond of 2.10 Å.", "At a charge of +1 it has in effect become S on P's site beside a vacancy of S. No barrier to that change was calculated, so a plain vacancy may persist, with other levels. Only the nearest neighbours are listed, so longer bonds may be left out.", "HSE06 often makes so wide a gap too narrow, by a few tenths of an eV or, in the widest, by over 2 eV, so levels may lie further from one edge or both than is given, and one just inside the true gap may be missed."]}, "run_times": {"this_property": ["Our DFT code, r²SCAN single point (28 atoms, 24 k-points): 19 s on 4 vCPUs (AMD EPYC).", "Our DFT code, r²SCAN single point (28 atoms, 64 k-points): 10 s on 16 vCPUs (AMD EPYC).", "Our DFT code, r²SCAN single point with band energies, 4 runs (28 atoms): from 8 s (24 k-points, bands at 11 k-points) to 14 s (24 k-points, bands at 47 k-points) on 16 vCPUs (AMD EPYC), summing to 44 s.", "Our DFT code, HSE06 single point with band energies (28 atoms, 30 k-points, bands at 2 k-points): 5.5 min on 32 vCPUs (AMD EPYC).", "Our DFT code, r²SCAN DFPT Γ-point phonons, permittivity and Born charges with their ground state (28 atoms, 30 k-points, further k-points of its own for the field's response): 2.6 min on 16 vCPUs (AMD EPYC).", "pydefect, finite-size charge corrections, 20 runs: 2 to 3 s each on 4 vCPUs, summing to 44 s.", "Its runs, timed or not, include those on the perfect crystal, and the semilocal search for the defect's structures."]}}